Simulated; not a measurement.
{"formula": "Ac2O2(CN2)", "space_group": "P-3m1", "property": "band gap", "method": {"name": "HSE06, without phonons or spin–orbit coupling, but for the values that name the coupling", "program": "dft", "known_error": "In our tests on crystals other than halides to which it gave 4 to 6 eV, HSE06 missed 14 measured band gaps by 0.4 eV on average, nearly always too narrow, and 28 edges of absorption by as much, either way."}, "notes": ["The change that spin–orbit coupling makes to the gap is from HSE06 made self-consistent with it."], "structure": {"cell": {"a": 4.161, "c": 8.562}, "sites": [["Ac", "2d", "1/3", "2/3", 0.3141], ["C", "1a", 0, 0, 0], ["O", "2d", "1/3", "2/3", 0.6039], ["N", "2c", 0, 0, 0.1437]], "relaxed_in": "r²SCAN", "starting_structure": "a calculated one, made by putting other elements into a structure from the Materials Project or the Crystallography Open Database and relaxing it with the learned potential PET-OMat"}, "values": {"band_gap_eV": 4.59, "gap_type": "indirect", "valence_top_at": "M", "conduction_bottom_at": "Γ", "least_direct_gap_eV": 4.69, "least_direct_gap_at": "Γ", "band_gap_with_spin_orbit_eV": 4.5, "least_direct_gap_with_spin_orbit_eV": 4.58}, "ground_state": {"method": "r²SCAN", "program": "dft", "energy_above_hull_meV_per_atom": 0, "band_gap_eV": 3.72, "band_gap_with_spin_orbit_eV": 3.64, "magnetic_order": "none"}, "run_times": {"this_property": ["HSE06 single point with band energies (7 atoms, 75 k-points, bands at 6 k-points): 17 s on 16 vCPUs (AMD EPYC).", "HSE06 single point (7 atoms, 36 k-points): 7 s on 16 vCPUs (Intel Xeon).", "HSE06+SOC single point (7 atoms, 36 k-points): 2.2 min on 16 vCPUs (AMD EPYC).", "Together these used 42 vCPU-minutes."]}}